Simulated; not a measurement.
{"formula": "PaHfSe4", "space_group": "C2/m", "property": "band gap", "method": {"name": "HSE06, without phonons or spin–orbit coupling", "program": "dft", "known_error": "We have no test on such magnets, and in our tests on four magnetic dioxides of actinides HSE06 missed the measured gap by 0.3 eV on average."}, "notes": ["Whether the gap is direct is judged in the zone of the magnetic cell, which is twice as large as the crystal's primitive cell and folds its bands.", "HSE06 with spin–orbit coupling isn't set up here for magnets.", "Spin–orbit coupling, which is left out, splits a partly filled f shell, and may change this gap markedly.", "The remaining notes are on the crystal's structure and ground state.", "Few compounds of Pa have been made, so a missing competing phase is likelier than usual.", "A partly filled 5f shell has several states in r²SCAN, and a calculation can end in one that is up to 0.1 eV per atom above the lowest, with another gap and another ranking of the magnetic orders.", "r²SCAN puts the filled 5f levels of protactinium too high and the empty ones too low, so the real gap may be much wider than r²SCAN's.", "The ground state's two gaps alone don't show whether spin–orbit coupling has inverted the bands.", "r²SCAN+rVV10 can choose the wrong magnetic order, or give one to a crystal that really has none."], "caution": "The crystal's structure or ground state is in some doubt; see the notes after the results.", "values": {"band_gap_eV": 1.48, "gap_type": "indirect", "least_direct_gap_eV": 1.52, "band_gap_with_spin_orbit_eV": null}, "structure": {"cell": {"a": 14.139, "b": 3.963, "c": 6.921, "beta": 118.63}, "sites": [["Pa", "2a", 0, 0, 0], ["Hf", "2d", 0, 0.5, 0.5], ["Se", "4i", 0.1223, 0, 0.7713], ["Se", "4i", 0.3734, 0, 0.6872]], "relaxed_in": "r²SCAN+rVV10", "starting_structure": "a calculated one from the Alexandria database"}, "ground_state": {"method": "r²SCAN+rVV10", "program": "dft", "energy_above_hull_meV_per_atom": 80, "band_gap_eV": 0.29, "band_gap_with_spin_orbit_eV": 0.17, "magnetic_order": "antiferromagnetic"}, "notes_on_the_results": {"notes": ["The remaining notes are on the crystal's structure and ground state.", "The ground state's moments on protactinium are the spins alone, without the orbital moments that spin–orbit coupling brings. The real moments on protactinium, and their order, may be quite different, or they may vanish.", "Against the structure on which the magnetic orders were first compared, the lowest one's relaxation strains the crystal by up to 2.1%."]}, "run_times": {"this_property": ["HSE06 single point with band energies, 2 runs (12 atoms, 3×3×3 k-mesh, bands at 7 k-points, spin-polarised): 12 to 24 min each on 16 vCPUs (Intel Xeon).", "PBEsol+U single point, 2 runs (12 atoms, 8 k-points, spin-polarised): 20 s to 5.3 min each on 4 vCPUs (Intel Xeon).", "PBEsol+U search for the lowest filling of the orbitals (12 atoms, 8 k-points, spin-polarised, light settings): 5.3 min on 4 vCPUs (Intel Xeon).", "Together these used 10 vCPU-hours."]}}